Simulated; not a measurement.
{"formula": "Fe6Sn23", "space_group": "Fm-3m", "property": "Bader charges", "method": {"name": "r²SCAN, with Bader's analysis of the density", "program": "our DFT code", "known_error": "In our tests on over 100 crystals, our DFT code's and VASP's mean charges of an element differed by 0.01 e in the median, and by about 0.3 e at most, in perchlorates, where our DFT code's match a calculation with all the electrons."}, "notes": ["Sites are numbered by element in the order of the structure's list, and are given only where an element's atoms differ by 0.05 e or more.", "A Bader charge is not an oxidation state: in a salt it's usually smaller, and in an alloy it also counts how the atoms share the space.", "Our own script averages the atoms' charges, and gives any maximum of the density on a bond between two like atoms of a non-metal or metalloid to those atoms.", "Electrons between the atoms, as in an electride, count as an atom's unless the density has a maximum there.", "The values leave out spin–orbit coupling.", "The remaining notes are on the crystal's structure and ground state.", "r²SCAN puts the magnetic metals Cr, Fe and Co too low in energy beside many of their compounds, so one that has been made can seem unstable, most of all where that element is among its competing phases. r²SCAN puts grey tin, the reference for Sn, about 0.1 eV per atom too far below white tin, the metal (against the real difference in Mehl et al., arXiv:2010.07168). So a metal's formation energy can be about 0.1 eV too high for each Sn atom, as our fit to measured intermetallics also finds, with a wide scatter. That changes its energy above the hull only where elemental Sn is a competing phase.", "r²SCAN can give a metal moments that are too large, or that the real one lacks, and can choose the wrong order."], "caution": "The crystal's structure or ground state is in some doubt; see the notes after the results.", "structure": {"cell": {"a": 13.877}, "sites": [["Fe", "24e", 0.2599, 0, 0], ["Sn", "4a", 0, 0, 0], ["Sn", "8c", 0.25, 0.25, 0.25], ["Sn", "32f", 0.3853, 0.3853, 0.3853], ["Sn", "48h", 0, 0.171, 0.171]], "relaxed_in": "r²SCAN", "starting_structure": "a calculated one from the Open Quantum Materials Database"}, "values": {"mean_charges_e": {"Fe": -0.08, "Sn": 0.02}, "charges_of_unlike_sites_e": {"Sn1": 0.15, "Sn2": -0.06, "Sn3": 0.05, "Sn4": 0.0}, "mean_basin_volumes_Å3": {"Fe": 14.6, "Sn": 25.2}}, "ground_state": {"method": "r²SCAN", "program": "our DFT code", "energy_above_hull_meV_per_atom": 239, "magnetic_order": "antiferromagnetic"}, "notes_on_the_results": {"notes": ["The remaining notes are on the crystal's structure and ground state.", "In its magnetic order, a distortion strains the crystal by up to 0.2% and shifts atoms by up to 0.04 Å, which is averaged out in the structure that is given."]}, "run_times": {"this_property": ["Our DFT code, r²SCAN single point with Bader charges (58 atoms, 64 k-points, spin-polarised): 3.1 min on 16 vCPUs (AMD EPYC)."]}}